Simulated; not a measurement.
{"step": "Rh(acac)(cod)* → Rh(acac)* + cod*", "covered_by": "NH*, 6 in the cell, or 3.8 a nm²", "abbreviations": {"acac": "acetylacetonate, C5H7O2", "cod": "1,5-cyclooctadiene, C8H12"}, "face": "Rh(111)", "about": "Part of a network of reactions for the thermal atomic layer deposition of Rh on itself. The slab was cut from the crystal at rev-vdW-DF2's lattice (a = 3.811 Å), and is 6.6 Å thick, with its lowest 50% of atoms held. In rev-vdW-DF2's tests of this slab with Cl, CO and an adatom, a finer k-mesh than the energies' moved an energy of adsorption by up to 0.01 eV (0.6%), a wider cell (where the site was the same) by 0.04 eV (2.1%), and more held layers by 0.06 eV (3.0%), where the percentages are of those energies' mean size. The clean slab has no moment in rev-vdW-DF2, but r²SCAN+rVV10 has a magnetic state that is 3 meV an atom lower, which isn't used.", "method": "Plane-wave PAW DFT in our DFT code. rev-vdW-DF2 made the structures and vibrations, from starts that learned potentials proposed, and r²SCAN+rVV10, optB88-vdW and RPBE are single points on those structures. optB88-vdW is close kin to rev-vdW-DF2, so their agreement shows little. RPBE has no dispersion, so it binds large fragments too weakly, to the slab and to each other. A star marks what is adsorbed. Energies are electronic, with no zero-point energy unless they say so. PET-MAD ran with D3 dispersion. The slab is Rh100, with its lowest 50 atoms held, in a cell of 1.57 nm² by 25 Å, with a dipole correction. Its k-mesh is 2×2 shifted for structures and 3×3 for energies, which are extrapolated from a Gaussian smearing of 0.2 eV. Each energy had a search for lower electronic states. rev-vdW-DF2's also tested for a magnet, and the other methods have spin only where it found one. In a bond or a structure the slab's atoms are marked (s) and the layer's (l), and z is from the slab's highest atom under the layer alone. Atoms count as bonded within 1.22 times the sum of their covalent radii plus 0.1 Å, and hollows of different stacking aren't told apart. Wavenumbers are with the slab held still, so by the reduced mass the stretch of a bond to one of its atoms is too low, by up to about half where that atom is much the lighter. The layer is held still too, so the stretch of a heavy atom's bond to one of its light atoms can be several times too low. The layer's copies are spectators, and whatever the equation names is added to them. Every structure has that same count, which stay whole on the slab but are arranged anew, and its energy is taken against the layer alone, as its own search arranged it, which needn't be the lowest way. What is added can squeeze the spectators into the rest of a small cell, which can cost more than on a wide face at this coverage. Only a metal atom that is added, bare or in a complex, may bond to spectators, and not if one of its ligands is their like. Any other bond to one counts as another species, and so as another step. Whether such a layer would form, or last at a process's temperature, isn't tested here. Each reactant and product is at its lowest found, in a cell of its own with the whole layer. But Rh(acac)(cod)* was sought by landing the free molecule, so a lower form may lie behind a barrier. A path may pass through such a form, and the values still count from the given one.", "the_layer_alone_in_rev-vdW-DF2": {"copies_by_their_bonds": {"N to 3 Rh": 6}}, "search": "The learned potential PET-MAD began 32 scans, tried tops in 48 further arrangements of the spectators, and refined the lowest. DFT tried 3 of its lowest paths, and a lower one may exist. Moves between sites, of the spectators too, are taken to be faster than the step.", "known_errors": ["Against 15 barriers of small molecules on Ru, Rh, Ir and NiAl, derived from measurements (three are those of functionals that match molecular beams, one of them RPBE), the mean absolute error was 0.41 eV (46% of the mean size) in rev-vdW-DF2, 0.50 (55%) in r²SCAN+rVV10, 0.35 (39%) in optB88-vdW and 0.16 (18%) in RPBE. On average rev-vdW-DF2 put the 7 from the gas 0.56 eV (77%) too low, the 5 splittings on the surface 0.29 eV (31%) too low and the 3 recombinations 0.28 eV (22%) too high. In rev-vdW-DF2, 29 differences between them of over 0.2 eV (0.87 on average) were 58% off, and 86% had the right sign. So rev-vdW-DF2 missed our pass mark (0.2 eV and 25%, with differences under 50% off and 85% right in sign). RPBE met it. Trends between faces are barely tested. No measured case had a halogen, a precursor or a large ligand, or was on Mo or a silicide.", "In all 26 whole reactions that were checked against tabulated enthalpies (of metal halides, carbonyls and RuO₄), all four methods put the way from the gaseous precursor to the film too far uphill, by a mean 1.6 to 1.9 eV a molecule (47% to 57% of the mean size). Their spread doesn't show this error, and how it's shared among the steps is unknown.", "That check is of clean faces. Among spectators only two values were checked, water's binding among O on Ru and CO's barrier to burning among O on Rh (with 0.44 of a layer, against the measured 0.5), and the mean absolute error was 0.18 eV (20% of the mean size) in rev-vdW-DF2, 0.33 (37%) in r²SCAN+rVV10, 0.18 (21%) in optB88-vdW and 0.27 (30%) in RPBE. These are too few for a pass.", "A lower arrangement may exist. A fragment that is no step's reactant has seldom had such a start.", "Of 161 random states and tops on covered faces, a search twice as long from another seed found one lower by over 0.1 eV for 29 (18%), by 1.12 eV at most, and only a higher one for 25. It found one for 1 of the 2 that had none.", "In 14 random cases with no spin in the narrower cells, VASP's r²SCAN+rVV10 gave the saddles' heights over their two ends within 0.008 eV of this program's on average (1.0% of their mean size), and 0.04 eV at worst."], "outcome": "The top is a saddle that was converged on DFT's forces, with a negative curvature along its mode. DFT relaxations from its two sides gave the structures before and after it. Those could stop at 0.05 eV/Å, so either may be a shelf and no true minimum. It's the highest point of a path of several stages, not all of which DFT followed.", "top_above_the_reactants_eV": {"covered": {"rev-vdW-DF2": 2.14, "r²SCAN+rVV10": 2.32, "optB88-vdW": 2.07, "RPBE": 2.17, "range": "0.25 eV, 11% of their mean size (0.25 eV without RPBE)"}}, "top_above_the_free_molecule_eV": {"covered": {"rev-vdW-DF2": 0.22, "r²SCAN+rVV10": -0.27, "optB88-vdW": 0.04, "RPBE": 3.57, "range": "3.84 eV, 375% of their mean size (0.49 eV without RPBE)", "signs": "differ"}}, "entrance": "PET-MAD pressed the molecule through the layer onto the slab and lifted it off in several ways, and DFT relaxed only the highest point of the lowest one or two, with the height of its centre held and springs that keep its bonds from stretching far, which can raise it. A point whose layer then moved by over 0.8 Å is passed over, so the easiest way in may be lower. It lay 2.6 Å from the slab, and at -0.56 eV against the free molecule in rev-vdW-DF2. So no clear barrier over the gas was seen, but the potential may hide one further in.", "rates": {"about": "By transition-state theory, at kT/h over the highest in free energy of the top and the two sides, with no tunnelling, diffusion or count of equivalent paths. Where two fragments meet, a constant is per site, and is to be multiplied by both coverages. The adsorbate's atoms vibrate harmonically on a rigid slab, with imaginary modes and those under 50 cm⁻¹ raised to that, which understates the entropy of what is loosely bound. They leave out the layer's own vibrations and the entropy of its arrangements. The products apart have no energy here, so no rise to them is counted.", "°C": [200, 300, 400], "forward": {"rev-vdW-DF2_zero_point_change_to_the_top_eV": -0.1, "rev-vdW-DF2_prefactor_over_the_top_at_300_°C_per_s": "9.2e+13", "log10_rate_constant_per_s": {"rev-vdW-DF2": [-8.0, -4.0, -1.3], "r²SCAN+rVV10": [-9.9, -5.6, -2.6], "optB88-vdW": [-7.2, -3.4, -0.7], "RPBE": [-8.2, -4.3, -1.5], "range": [2.7, 2.2, 1.9], "range_without_RPBE": [2.7, 2.2, 1.9]}}, "from_the_gas": {"about": "Of an ideal gas that is trapped at every collision, and then either leaves or takes this step, on 15 sites a nm². It assumes a free way to where the path begins, which may be a ready hole in the layer, so the real chance may be orders of magnitude lower.", "collisions_per_site_and_s_at_10_Pa": [4600.0, 4200.0, 3800.0], "log10_chance_per_collision_if_the_way_in_is_free": {"rev-vdW-DF2": [-7.8, -7.5, -7.2], "r²SCAN+rVV10": [-2.6, -3.1, -3.5], "optB88-vdW": [-5.9, -5.9, -5.8], "RPBE": [-43.5, -36.9, -32.2], "range": [40.9, 33.8, 28.7], "range_without_RPBE": [5.2, 4.4, 3.7]}}}, "in_rev-vdW-DF2": {"apart": {"Rh(acac)(cod)*": "Rh to 2 Rh; C to 1 Rh (×3); O to 1 Rh (×2)"}, "along_the_path": {"before": {"eV_against_the_top_on_the_structures_mesh": -0.87, "parting_Rh1–C18_Å": 2.13, "bonded": "Rh to 4 Rh; C to 1 Rh (×4); O to 1 Rh"}, "top": {"eV_against_the_top_on_the_structures_mesh": 0.0, "parting_Rh1–C18_Å": 3.34, "bonded": "Rh to 3 Rh; C to 1 Rh (×4); O to 1 Rh"}, "after": {"eV_against_the_top_on_the_structures_mesh": -0.02, "parting_Rh1–C18_Å": 3.8, "bonded": "Rh to 3 Rh; C to 1 Rh (×4); O to 1 Rh"}}, "at_the_top": {"bonds_to_the_slab_Å": {"Rh1–Rh(s)": [2.44, 2.6, 2.63], "C8–Rh(s)": [2.16], "C10–Rh(s)": [2.21], "O15–Rh(s)": [2.08], "C26–Rh(s)": [2.15], "C28–Rh(s)": [2.25]}, "own_bonds_Å": {"C2–C6": 1.51, "Rh1–O7": 2.08, "C6–O7": 1.27, "C6–C8": 1.46, "C8–C10": 1.49, "C10–C11": 1.52, "Rh1–O15": 2.13, "C10–O15": 1.38, "C16–C18": 1.34, "C18–C20": 1.5, "C20–C23": 1.53, "C23–C26": 1.53, "C26–C28": 1.48, "C28–C30": 1.5, "C16–C33": 1.51, "C30–C33": 1.56}, "bader_charge_e": -0.44, "bader_charges_e": {"Rh1": 0.44, "C2": 0.0, "C6": 0.8, "O7": -1.08, "C8": -0.11, "C10": 0.47, "C11": 0.03, "O15": -0.94, "C16": -0.04, "C18": -0.06, "C20": 0.02, "C23": 0.04, "C26": -0.09, "C28": -0.09, "C30": 0.04, "C33": 0.04}, "work_function_eV": {"the_layer_alone": 4.21, "with_it": 3.84}, "wavenumbers_cm-1": "61i 50 71 77 80 86 97 109 119 133 147 151 162 177 181 205 229 234 237 259 279 299 314 327 342 379 387 432 473 503 528 534 589 591 640 643 671 718 776 787 808 839 851 874 900 909 946 946 955 962 979 984 989 992 997 1024 1068 1100 1133 1154 1154 1158 1174 1189 1228 1246 1261 1281 1298 1318 1321 1322 1337 1338 1356 1367 1376 1382 1397 1403 1408 1420 1421 1441 1473 1635 2754 2759 2875 2889 2893 2902 2923 2923 2939 2943 2973 2976 2981 2990 3003 3017 3021 3034 3049", "to_the_nearest_spectators_Å": ["H24–H(l) 2.36", "H5–H(l) 2.40", "H14–H(l) 2.48"]}}, "notes": ["The clean face's top is no saddle.", "In RPBE the reactant lies above the free molecule at this structure, so barriers and rates from that state mean little there."], "run_times": ["a search for a fragment's layers with the learned potential PET-MAD (162 atoms): 2,649 s on 16 vCPUs (AMD EPYC).", "anneals by molecular dynamics, and relaxations with a learned potential, and not DFT (112 atoms): 134 s on one shared H100.", "relaxations with a learned potential, and not DFT (112 atoms): 1 s on one shared H100.", "rev-vdW-DF2 relaxation of a slab in our DFT code, 4 runs (112 atoms): 78 to 91 s each on 16 vCPUs (AMD EPYC).", "rev-vdW-DF2 single point on a slab in our DFT code, with a search for lower electronic states, 4 runs (112 to 147 atoms): 61 to 1,918 s each on 16 vCPUs (AMD EPYC, Intel Xeon).", "a search for a fragment's poses with the learned potential PET-MAD (135 atoms): 2,110 s on 16 vCPUs (AMD EPYC).", "a search for a step's saddles with the learned potential PET-MAD, 2 runs (135 to 147 atoms): 4,235 to 7,950 s each on 16 vCPUs (AMD EPYC, Intel Xeon).", "a search for a fragment's poses among spectators with the learned potential PET-MAD (147 atoms): 2,399 s on 16 vCPUs (AMD EPYC).", "rev-vdW-DF2 search for a saddle and its ends in our DFT code, with the learned potential PET-MAD choosing the steps (147 atoms): 9,568 s on 16 vCPUs (AMD EPYC).", "r²SCAN+rVV10 single point on a slab in our DFT code, with a search for lower electronic states, 2 runs (112 to 147 atoms): 282 to 304 s each on 16 vCPUs (AMD EPYC).", "optB88-vdW single point on a slab in our DFT code, with a search for lower electronic states, 2 runs (112 to 147 atoms): 129 to 132 s each on 16 vCPUs (AMD EPYC).", "RPBE single point on a slab in our DFT code, with a search for lower electronic states, 2 runs (112 to 147 atoms): 79 to 225 s each on 16 vCPUs (AMD EPYC).", "rev-vdW-DF2 force constants of an adsorbate by finite differences in our DFT code, 6 runs (147 atoms): 1,056 to 2,528 s each on 16 vCPUs (AMD EPYC, Intel Xeon)."]}